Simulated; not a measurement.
{"material": "amorphous Al₀.₈Y₀.₂O₁.₅ on GaN", "family": "amorphous insulators on GaN and silicon carbide", "design": {"channel": "GaN", "host": "Al", "guest": "Y", "share": 0.2, "nitrogen": 0}, "what": "one periodic stack of amorphous Al₀.₈Y₀.₂O₁.₅ and GaN(0001), with two interfaces", "formula": "Al40Ga120Y10H18N120O84", "method": "Quenched from the melt with the learned potential PET-MAD, and partly relaxed in r²SCAN with the channel's inner planes held. The barriers use this stack's line-up, HSE06 edges for the channel, and dielectric-dependent PBE0 edges for the vibrating glass. The channel is two mirrored halves, whose backs are capped with hydrogen and face each other across a gap.", "check_against_measurements": {"summary": "Barriers for holes were compared with 18 photoemission values from three groups, mostly of simple oxides on GaN. A change of insulator within one group's values was 0.63 eV off, against 1.03 eV for predicting no change, but among the metal oxides alone it was hardly better than predicting no change. Barriers for electrons failed the same check (1.6 eV off, no better than no change), and oxynitrides, the interface's own dipole and the other properties are unchecked.", "properties": {"barrier for holes": {"bar": "missed, with an error in a change of 0.63 eV, where 0.5 was allowed and predicting no change gives 1.03", "least_change_taken_as_resolved": "0.65 eV"}}, "failed": {"barrier for electrons": "an error in a change of 1.63 eV, against a bar of 0.50 and 1.60 for predicting no change"}}, "known_limit": "Against 12 measured cases on GaN and SiC, ten of this method's conduction edges were within about 0.8 eV, as often high as low. MgO's was about 3 eV too low, and that of an oxide of Al and Ti 1.5 eV too high. So a change in the barrier for electrons between insulators was no better than predicting none.", "caveats": ["By our own rule, a cell is partly crystallised if its cations' strongest Bragg peak is over half a perfect crystal's. Glassy ones have 0.15 to 0.4 of it, and some lie between.", "The hybrid's gaps of these glasses can miss those of real films by about 2 eV either way. Silica's is 9.9 eV against a measured 8.9 (Afanas'ev and Stesmans, 2000), and MgO's barriers on GaN are 2.3 eV for holes and 0.1 for electrons, against a measured 1.2 and 2.8 (Supardan and colleagues, 2019)."], "against_photoemission": "This very pair wasn't compared. In the check's Al₂O₃ on GaN, the insulator's conduction edge over the channel's valence edge is 0.13 eV above the median of 3 series of measurements (whose values span 0.8 eV), and the barrier for holes is within 0.1 eV of the median of 2 series of measurements (whose values span 0.8 eV). This design may miss by another amount.", "quench_ps": 13.8, "partly_crystallised": false, "strongest_bragg_peak_of_the_cations": 0.205, "barriers_ev": {"electrons": 1.904, "holes": 1.835}, "r2scan_gap_at_one_k_point_ev": 2.229, "largest_force_left_ev_angstrom": 0.058, "structure_from_learned_potential": {"lattice_angstrom": [[9.567, 5.524, 0.0], [-9.567, 5.524, 0.0], [0.0, 0.0, 46.414]], "sites_fractional": [["Ga", 0.007, 0.5028, 0.6018], ["Ga", 0.1683, 0.8393, 0.6021], ["Ga", 0.0045, 0.0004, 0.6013], ["Ga", 0.1664, 0.3322, 0.6064], ["Ga", 0.338, 0.6701, 0.6058], ["Ga", 0.3347, 0.1692, 0.6027], ["Ga", 0.4976, 0.4947, 0.6071], ["Ga", 0.6656, 0.8309, 0.6049], ["Ga", 0.504, 0.9976, 0.6063], ["Ga", 0.674, 0.3306, 0.603], ["Ga", 0.8287, 0.6596, 0.6041], ["Ga", 0.8375, 0.1623, 0.6049], ["N", 0.1733, 0.6717, 0.5904], ["N", 0.3397, 0.0028, 0.5909], ["N", 0.1696, 0.1706, 0.5892], ["N", 0.3352, 0.5015, 0.5925], ["N", 0.501, 0.8332, 0.5907], ["N", 0.5064, 0.3341, 0.5913], ["N", 0.6633, 0.6617, 0.5916], ["N", 0.8338, 0.9957, 0.5902], ["N", 0.6686, 0.1618, 0.5907], ["N", 0.837, 0.4989, 0.5896], ["N", 0.9958, 0.8262, 0.5899], ["N", 0.0002, 0.3322, 0.5908], ["Ga", 0.1685, 0.6676, 0.5483], ["Ga", 0.3354, 0.0008, 0.5485], ["Ga", 0.1672, 0.1681, 0.5479], ["Ga", 0.3337, 0.5003, 0.5497], ["Ga", 0.5, 0.8334, 0.5488], ["Ga", 0.5012, 0.3343, 0.5488], ["Ga", 0.6657, 0.6659, 0.5491], ["Ga", 0.8326, 0.9993, 0.5484], ["Ga", 0.6667, 0.1653, 0.5487], ["Ga", 0.8337, 0.5, 0.5479], ["Ga", 0.9989, 0.8318, 0.548], ["Ga", 0.0, 0.3324, 0.5487], ["N", 0.0, 0.5, 0.5348], ["N", 0.1667, 0.8333, 0.5348], ["N", 0.0, 0.0, 0.5348], ["N", 0.1667, 0.3333, 0.5348], ["N", 0.3333, 0.6667, 0.5348], ["N", 0.3333, 0.1667, 0.5348], ["N", 0.5, 0.5, 0.5348], ["N", 0.6667, 0.8333, 0.5348], ["N", 0.5, 0.0, 0.5348], ["N", 0.6667, 0.3333, 0.5348], ["N", 0.8333, 0.6667, 0.5348], ["N", 0.8333, 0.1667, 0.5348], ["Ga", 0.0, 0.5, 0.4926], ["Ga", 0.1667, 0.8333, 0.4926], ["Ga", 0.0, 0.0, 0.4926], ["Ga", 0.1667, 0.3333, 0.4926], ["Ga", 0.3333, 0.6667, 0.4926], ["Ga", 0.3333, 0.1667, 0.4926], ["Ga", 0.5, 0.5, 0.4926], ["Ga", 0.6667, 0.8333, 0.4926], ["Ga", 0.5, 0.0, 0.4926], ["Ga", 0.6667, 0.3333, 0.4926], ["Ga", 0.8333, 0.6667, 0.4926], ["Ga", 0.8333, 0.1667, 0.4926], ["N", 0.1667, 0.6667, 0.4788], ["N", 0.3333, 1.0, 0.4788], ["N", 0.1667, 0.1667, 0.4788], ["N", 0.3333, 0.5, 0.4788], ["N", 0.5, 0.8333, 0.4788], ["N", 0.5, 0.3333, 0.4788], ["N", 0.6667, 0.6667, 0.4788], ["N", 0.8333, 1.0, 0.4788], ["N", 0.6667, 0.1667, 0.4788], ["N", 0.8333, 0.5, 0.4788], ["N", 0.0, 0.8333, 0.4788], ["N", 1.0, 0.3333, 0.4788], ["Ga", 0.1667, 0.6667, 0.4366], ["Ga", 0.3333, 1.0, 0.4366], ["Ga", 0.1667, 0.1667, 0.4366], ["Ga", 0.3333, 0.5, 0.4366], ["Ga", 0.5, 0.8333, 0.4366], ["Ga", 0.5, 0.3333, 0.4366], ["Ga", 0.6667, 0.6667, 0.4366], ["Ga", 0.8333, 1.0, 0.4366], ["Ga", 0.6667, 0.1667, 0.4366], ["Ga", 0.8333, 0.5, 0.4366], ["Ga", 0.0, 0.8333, 0.4366], ["Ga", 1.0, 0.3333, 0.4366], ["N", 0.0, 0.5, 0.4228], ["N", 0.1667, 0.8333, 0.4228], ["N", 0.0, 0.0, 0.4228], ["N", 0.1667, 0.3333, 0.4228], ["N", 0.3333, 0.6667, 0.4228], ["N", 0.3333, 0.1667, 0.4228], ["N", 0.5, 0.5, 0.4228], ["N", 0.6667, 0.8333, 0.4228], ["N", 0.5, 0.0, 0.4228], ["N", 0.6667, 0.3333, 0.4228], ["N", 0.8333, 0.6667, 0.4228], ["N", 0.8333, 0.1667, 0.4228], ["Ga", 0.0, 0.5, 0.3807], ["Ga", 0.1667, 0.8333, 0.3807], ["Ga", 0.0, 0.0, 0.3807], ["Ga", 0.1667, 0.3333, 0.3807], ["Ga", 0.3333, 0.6667, 0.3807], ["Ga", 0.3333, 0.1667, 0.3807], ["Ga", 0.5, 0.5, 0.3807], ["Ga", 0.6667, 0.8333, 0.3807], ["Ga", 0.5, 0.0, 0.3807], ["Ga", 0.6667, 0.3333, 0.3807], ["Ga", 0.8333, 0.6667, 0.3807], ["Ga", 0.8333, 0.1667, 0.3807], ["N", 0.1667, 0.6667, 0.3669], ["N", 0.3333, 1.0, 0.3669], ["N", 0.1667, 0.1667, 0.3669], ["N", 0.3333, 0.5, 0.3669], ["N", 0.5, 0.8333, 0.3669], ["N", 0.5, 0.3333, 0.3669], ["N", 0.6667, 0.6667, 0.3669], ["N", 0.8333, 1.0, 0.3669], ["N", 0.6667, 0.1667, 0.3669], ["N", 0.8333, 0.5, 0.3669], ["N", 0.0, 0.8333, 0.3669], ["N", 1.0, 0.3333, 0.3669], ["H", 0.3333, 1.0, 0.3449], ["H", 0.1667, 0.1667, 0.3449], ["H", 0.3333, 0.5, 0.3449], ["H", 0.5, 0.8333, 0.3449], ["H", 0.6667, 0.6667, 0.3449], ["H", 0.6667, 0.1667, 0.3449], ["H", 0.8333, 0.5, 0.3449], ["H", 0.0, 0.8333, 0.3449], ["H", 1.0, 0.3333, 0.3449], ["Ga", 0.9975, 0.4981, 0.003], ["Ga", 0.1719, 0.8356, 0.0006], ["Ga", 0.9997, 0.999, 0.0004], ["Ga", 0.1695, 0.3323, 0.0009], ["Ga", 0.3323, 0.6643, 0.9998], ["Ga", 0.3349, 0.1645, 0.003], ["Ga", 0.5043, 0.5002, 0.9998], ["Ga", 0.6729, 0.8308, 0.9986], ["Ga", 0.5059, 0.0047, 0.9961], ["Ga", 0.6716, 0.3335, 0.9998], ["Ga", 0.8324, 0.6631, 0.9996], ["Ga", 0.8352, 0.1625, 0.9992], ["N", 0.1687, 0.6673, 0.0148], ["N", 0.3406, 0.9988, 0.014], ["N", 0.1662, 0.1645, 0.0151], ["N", 0.336, 0.5001, 0.0138], ["N", 0.5037, 0.8348, 0.0103], ["N", 0.5035, 0.333, 0.0134], ["N", 0.6679, 0.6666, 0.0145], ["N", 0.8336, 0.9979, 0.014], ["N", 0.6695, 0.1644, 0.0132], ["N", 0.8318, 0.4989, 0.0154], ["N", 0.0021, 0.8327, 0.0127], ["N", 0.0002, 0.3296, 0.0133], ["Ga", 0.1674, 0.6671, 0.0563], ["Ga", 0.335, 0.9993, 0.056], ["Ga", 0.1661, 0.1662, 0.0565], ["Ga", 0.3341, 0.5003, 0.0558], ["Ga", 0.5011, 0.8344, 0.0545], ["Ga", 0.5014, 0.3342, 0.0558], ["Ga", 0.6669, 0.667, 0.0559], ["Ga", 0.8331, 0.9996, 0.0558], ["Ga", 0.6666, 0.166, 0.0553], ["Ga", 0.8325, 0.5, 0.0565], ["Ga", 0.0, 0.833, 0.0555], ["Ga", 0.9997, 0.3321, 0.0559], ["N", 0.0, 0.5, 0.0697], ["N", 0.1667, 0.8333, 0.0697], ["N", 0.0, 0.0, 0.0697], ["N", 0.1667, 0.3333, 0.0697], ["N", 0.3333, 0.6667, 0.0697], ["N", 0.3333, 0.1667, 0.0697], ["N", 0.5, 0.5, 0.0697], ["N", 0.6667, 0.8333, 0.0697], ["N", 0.5, 0.0, 0.0697], ["N", 0.6667, 0.3333, 0.0697], ["N", 0.8333, 0.6667, 0.0697], ["N", 0.8333, 0.1667, 0.0697], ["Ga", 0.0, 0.5, 0.1119], ["Ga", 0.1667, 0.8333, 0.1119], ["Ga", 0.0, 0.0, 0.1119], ["Ga", 0.1667, 0.3333, 0.1119], ["Ga", 0.3333, 0.6667, 0.1119], ["Ga", 0.3333, 0.1667, 0.1119], ["Ga", 0.5, 0.5, 0.1119], ["Ga", 0.6667, 0.8333, 0.1119], ["Ga", 0.5, 0.0, 0.1119], ["Ga", 0.6667, 0.3333, 0.1119], ["Ga", 0.8333, 0.6667, 0.1119], ["Ga", 0.8333, 0.1667, 0.1119], ["N", 0.1667, 0.6667, 0.1257], ["N", 0.3333, 1.0, 0.1257], ["N", 0.1667, 0.1667, 0.1257], ["N", 0.3333, 0.5, 0.1257], ["N", 0.5, 0.8333, 0.1257], ["N", 0.5, 0.3333, 0.1257], ["N", 0.6667, 0.6667, 0.1257], ["N", 0.8333, 1.0, 0.1257], ["N", 0.6667, 0.1667, 0.1257], ["N", 0.8333, 0.5, 0.1257], ["N", 0.0, 0.8333, 0.1257], ["N", 1.0, 0.3333, 0.1257], ["Ga", 0.1667, 0.6667, 0.1679], ["Ga", 0.3333, 1.0, 0.1679], ["Ga", 0.1667, 0.1667, 0.1679], ["Ga", 0.3333, 0.5, 0.1679], ["Ga", 0.5, 0.8333, 0.1679], ["Ga", 0.5, 0.3333, 0.1679], ["Ga", 0.6667, 0.6667, 0.1679], ["Ga", 0.8333, 1.0, 0.1679], ["Ga", 0.6667, 0.1667, 0.1679], ["Ga", 0.8333, 0.5, 0.1679], ["Ga", 0.0, 0.8333, 0.1679], ["Ga", 1.0, 0.3333, 0.1679], ["N", 0.0, 0.5, 0.1817], ["N", 0.1667, 0.8333, 0.1817], ["N", 0.0, 0.0, 0.1817], ["N", 0.1667, 0.3333, 0.1817], ["N", 0.3333, 0.6667, 0.1817], ["N", 0.3333, 0.1667, 0.1817], ["N", 0.5, 0.5, 0.1817], ["N", 0.6667, 0.8333, 0.1817], ["N", 0.5, 0.0, 0.1817], ["N", 0.6667, 0.3333, 0.1817], ["N", 0.8333, 0.6667, 0.1817], ["N", 0.8333, 0.1667, 0.1817], ["Ga", 0.0, 0.5, 0.2238], ["Ga", 0.1667, 0.8333, 0.2238], ["Ga", 0.0, 0.0, 0.2238], ["Ga", 0.1667, 0.3333, 0.2238], ["Ga", 0.3333, 0.6667, 0.2238], ["Ga", 0.3333, 0.1667, 0.2238], ["Ga", 0.5, 0.5, 0.2238], ["Ga", 0.6667, 0.8333, 0.2238], ["Ga", 0.5, 0.0, 0.2238], ["Ga", 0.6667, 0.3333, 0.2238], ["Ga", 0.8333, 0.6667, 0.2238], ["Ga", 0.8333, 0.1667, 0.2238], ["N", 0.1667, 0.6667, 0.2376], ["N", 0.3333, 1.0, 0.2376], ["N", 0.1667, 0.1667, 0.2376], ["N", 0.3333, 0.5, 0.2376], ["N", 0.5, 0.8333, 0.2376], ["N", 0.5, 0.3333, 0.2376], ["N", 0.6667, 0.6667, 0.2376], ["N", 0.8333, 1.0, 0.2376], ["N", 0.6667, 0.1667, 0.2376], ["N", 0.8333, 0.5, 0.2376], ["N", 0.0, 0.8333, 0.2376], ["N", 1.0, 0.3333, 0.2376], ["H", 0.3333, 1.0, 0.2596], ["H", 0.1667, 0.1667, 0.2596], ["H", 0.3333, 0.5, 0.2596], ["H", 0.5, 0.8333, 0.2596], ["H", 0.6667, 0.6667, 0.2596], ["H", 0.6667, 0.1667, 0.2596], ["H", 0.8333, 0.5, 0.2596], ["H", 0.0, 0.8333, 0.2596], ["H", 1.0, 0.3333, 0.2596], ["Y", 0.8688, 0.9783, 0.6708], ["O", 0.686, 0.9551, 0.9102], ["Al", 0.5152, 0.8122, 0.8998], ["O", 0.6319, 0.7067, 0.7482], ["Y", 0.6455, 0.0229, 0.7286], ["Al", 0.1734, 0.7066, 0.6557], ["O", 0.9826, 0.3269, 0.7464], ["O", 0.255, 0.2652, 0.6927], ["O", 0.0726, 0.6319, 0.9156], ["O", 0.1554, 0.3443, 0.6442], ["O", 0.3134, 0.9879, 0.8373], ["O", 0.4928, 0.4746, 0.8001], ["O", 0.9476, 0.5563, 0.8053], ["Al", 0.3548, 0.9755, 0.713], ["O", 0.7325, 0.6906, 0.6928], ["O", 0.0245, 0.8039, 0.8188], ["Al", 0.7533, 0.6387, 0.8761], ["O", 0.4854, 0.0846, 0.7387], ["O", 0.4887, 0.8792, 0.7638], ["Al", 0.0844, 0.4954, 0.7312], ["O", 0.4803, 0.1602, 0.7906], ["Al", 0.7982, 0.9701, 0.8814], ["O", 0.7874, 0.8153, 0.8662], ["Al", 0.6934, 0.161, 0.6587], ["O", 0.828, 0.0116, 0.7425], ["Al", 0.0432, 0.7057, 0.7823], ["O", 0.1734, 0.8571, 0.643], ["O", 0.5723, 0.3837, 0.6881], ["Y", 0.8389, 0.5029, 0.9317], ["O", 0.361, 0.8341, 0.8988], ["O", 0.8112, 0.1286, 0.9584], ["O", 0.7186, 0.8317, 0.959], ["Y", 0.3334, 0.5006, 0.934], ["O", 0.2924, 0.6409, 0.96], ["O", 0.6685, 0.9002, 0.6953], ["O", 0.2988, 0.1332, 0.9645], ["O", 0.8614, 0.5748, 0.8652], ["O", 0.5427, 0.2855, 0.8445], ["O", 0.1821, 0.3142, 0.794], ["O", 0.4898, 0.461, 0.6469], ["O", 0.9793, 0.1832, 0.6952], ["O", 0.7128, 0.1305, 0.7759], ["O", 0.422, 0.8712, 0.6991], ["Al", 0.5593, 0.6413, 0.7817], ["Al", 0.2229, 0.4254, 0.8613], ["O", 0.9992, 0.0307, 0.9603], ["O", 0.7696, 0.2784, 0.91], ["Al", 0.3991, 0.286, 0.6713], ["O", 0.7885, 0.5963, 0.6434], ["O", 0.3359, 0.7175, 0.6459], ["Al", 0.8342, 0.9932, 0.9407], ["O", 0.7201, 0.6, 0.9116], ["Y", 0.8719, 0.9078, 0.7777], ["Al", 0.1487, 0.6579, 0.9499], ["Al", 0.6175, 0.7288, 0.7113], ["O", 0.5264, 0.6785, 0.9174], ["Al", 0.7574, 0.104, 0.8181], ["Y", 0.3262, 0.0081, 0.9321], ["O", 0.9385, 0.0187, 0.9058], ["Al", 0.5181, 0.8332, 0.6667], ["O", 0.3154, 0.1649, 0.6419], ["Al", 0.1747, 0.7606, 0.8913], ["O", 0.2263, 0.7592, 0.7909], ["O", 0.1418, 0.6966, 0.8562], ["O", 0.3911, 0.6204, 0.786], ["O", 0.9019, 0.0787, 0.8077], ["Al", 0.071, 0.1745, 0.8251], ["Al", 0.6967, 0.1824, 0.9427], ["Y", 0.8456, 0.3685, 0.7781], ["Al", 0.1732, 0.0078, 0.6597], ["O", 0.1564, 0.4749, 0.6979], ["O", 0.0044, 0.58, 0.7493], ["Al", 0.6377, 0.7422, 0.8433], ["O", 0.673, 0.3561, 0.7459], ["O", 0.7811, 0.0789, 0.8567], ["Al", 0.1382, 0.3234, 0.6806], ["Al", 0.3022, 0.6664, 0.7019], ["O", 0.4572, 0.6639, 0.6918], ["Al", 0.4781, 0.1275, 0.8284], ["O", 0.5412, 0.0042, 0.6467], ["O", 0.2191, 0.4637, 0.8961], ["O", 0.6071, 0.573, 0.8525], ["O", 0.1415, 0.0727, 0.8004], ["O", 0.5134, 0.5198, 0.9605], ["Y", 0.8726, 0.3031, 0.8672], ["Al", 0.6964, 0.356, 0.7078], ["Y", 0.9968, 0.7447, 0.7174], ["O", 0.2247, 0.1553, 0.9144], ["Al", 0.4985, 0.2331, 0.756], ["O", 0.5537, 0.0128, 0.8202], ["O", 0.9556, 0.7788, 0.762], ["Al", 0.8568, 0.4906, 0.6569], ["O", 0.3321, 0.0911, 0.6895], ["O", 0.2004, 0.9326, 0.7312], ["O", 0.9971, 0.5214, 0.9644], ["O", 0.5234, 0.0448, 0.9547], ["O", 0.7284, 0.3242, 0.6423], ["O", 0.0939, 0.0594, 0.8535], ["Al", 0.5318, 0.0341, 0.7816], ["Al", 0.9841, 0.6488, 0.838], ["Al", 0.9715, 0.1715, 0.733], ["O", 0.158, 0.7063, 0.6927], ["O", 0.3483, 0.2368, 0.7488], ["O", 0.6757, 0.7715, 0.8062], ["O", 0.2606, 0.6308, 0.7386], ["O", 0.853, 0.4983, 0.6943], ["O", 0.0225, 0.5546, 0.6415], ["Al", 0.0982, 0.0328, 0.8914], ["O", 0.058, 0.9627, 0.6916], ["Al", 0.3338, 0.7245, 0.7692], ["O", 0.0943, 0.1242, 0.7438], ["Al", 0.6593, 0.6588, 0.9419], ["Y", 0.346, 0.7863, 0.8363], ["Al", 0.2006, 0.097, 0.7164], ["Al", 0.1691, 0.1627, 0.9494], ["Al", 0.3201, 0.4677, 0.8093], ["O", 0.1502, 0.905, 0.8963], ["O", 0.5299, 0.7935, 0.8607], ["O", 0.8019, 0.6407, 0.9612], ["O", 0.278, 0.5605, 0.8352], ["Al", 0.2116, 0.1987, 0.7728], ["O", 0.6484, 0.819, 0.644], ["O", 0.7001, 0.3257, 0.961], ["Al", 0.5005, 0.4105, 0.8364], ["O", 0.1967, 0.831, 0.9604], ["O", 0.056, 0.292, 0.85], ["O", 0.1873, 0.3197, 0.9614], ["Al", 0.645, 0.5532, 0.6682], ["O", 0.8074, 0.2817, 0.8228], ["O", 0.0252, 0.9962, 0.6398], ["O", 0.8263, 0.1347, 0.6445], ["O", 0.6911, 0.1986, 0.6956], ["Al", 0.1517, 0.9724, 0.8291], ["O", 0.3252, 0.3636, 0.8427]]}, "structure_after_r2scan": {"lattice_angstrom": [[9.567, 5.524, 0.0], [-9.567, 5.524, 0.0], [0.0, 0.0, 46.414]], "sites_fractional": [["Ga", 0.0058, 0.5033, 0.6021], ["Ga", 0.1671, 0.8399, 0.6026], ["Ga", 0.0033, 0.0011, 0.6017], ["Ga", 0.1654, 0.3328, 0.6065], ["Ga", 0.3367, 0.6708, 0.6061], ["Ga", 0.3338, 0.1698, 0.603], ["Ga", 0.4965, 0.4952, 0.6071], ["Ga", 0.6642, 0.831, 0.6053], ["Ga", 0.5031, 0.9981, 0.6065], ["Ga", 0.6729, 0.3308, 0.6031], ["Ga", 0.8275, 0.6599, 0.6044], ["Ga", 0.8363, 0.1628, 0.6051], ["N", 0.1721, 0.6724, 0.5906], ["N", 0.3386, 0.003, 0.5911], ["N", 0.1687, 0.1709, 0.5893], ["N", 0.3344, 0.5023, 0.5925], ["N", 0.4999, 0.8336, 0.5908], ["N", 0.5056, 0.3344, 0.5914], ["N", 0.6628, 0.6622, 0.5917], ["N", 0.8327, 0.9962, 0.5904], ["N", 0.6677, 0.1623, 0.5908], ["N", 0.836, 0.4994, 0.5898], ["N", 0.9951, 0.827, 0.5902], ["N", 0.999, 0.3328, 0.5909], ["Ga", 0.1684, 0.6677, 0.5484], ["Ga", 0.3353, 0.0009, 0.5487], ["Ga", 0.1671, 0.1682, 0.5481], ["Ga", 0.3336, 0.5005, 0.5497], ["Ga", 0.4998, 0.8335, 0.549], ["Ga", 0.501, 0.3342, 0.5489], ["Ga", 0.6656, 0.666, 0.5493], ["Ga", 0.8325, 0.9993, 0.5486], ["Ga", 0.6666, 0.1653, 0.5488], ["Ga", 0.8336, 0.5002, 0.5481], ["Ga", 0.9987, 0.8319, 0.5482], ["Ga", 0.9999, 0.3324, 0.5488], ["N", 0.0, 0.5, 0.5348], ["N", 0.1667, 0.8333, 0.5348], ["N", 0.0, 0.0, 0.5348], ["N", 0.1667, 0.3333, 0.5348], ["N", 0.3333, 0.6667, 0.5348], ["N", 0.3333, 0.1667, 0.5348], ["N", 0.5, 0.5, 0.5348], ["N", 0.6667, 0.8333, 0.5348], ["N", 0.5, 0.0, 0.5348], ["N", 0.6667, 0.3333, 0.5348], ["N", 0.8333, 0.6667, 0.5348], ["N", 0.8333, 0.1667, 0.5348], ["Ga", 0.0, 0.5, 0.4926], ["Ga", 0.1667, 0.8333, 0.4926], ["Ga", 0.0, 0.0, 0.4926], ["Ga", 0.1667, 0.3333, 0.4926], ["Ga", 0.3333, 0.6667, 0.4926], ["Ga", 0.3333, 0.1667, 0.4926], ["Ga", 0.5, 0.5, 0.4926], ["Ga", 0.6667, 0.8333, 0.4926], ["Ga", 0.5, 0.0, 0.4926], ["Ga", 0.6667, 0.3333, 0.4926], ["Ga", 0.8333, 0.6667, 0.4926], ["Ga", 0.8333, 0.1667, 0.4926], ["N", 0.1667, 0.6667, 0.4788], ["N", 0.3333, 1.0, 0.4788], ["N", 0.1667, 0.1667, 0.4788], ["N", 0.3333, 0.5, 0.4788], ["N", 0.5, 0.8333, 0.4788], ["N", 0.5, 0.3333, 0.4788], ["N", 0.6667, 0.6667, 0.4788], ["N", 0.8333, 1.0, 0.4788], ["N", 0.6667, 0.1667, 0.4788], ["N", 0.8333, 0.5, 0.4788], ["N", 0.0, 0.8333, 0.4788], ["N", 1.0, 0.3333, 0.4788], ["Ga", 0.1667, 0.6667, 0.4366], ["Ga", 0.3333, 1.0, 0.4366], ["Ga", 0.1667, 0.1667, 0.4366], ["Ga", 0.3333, 0.5, 0.4366], ["Ga", 0.5, 0.8333, 0.4366], ["Ga", 0.5, 0.3333, 0.4366], ["Ga", 0.6667, 0.6667, 0.4366], ["Ga", 0.8333, 1.0, 0.4366], ["Ga", 0.6667, 0.1667, 0.4366], ["Ga", 0.8333, 0.5, 0.4366], ["Ga", 0.0, 0.8333, 0.4366], ["Ga", 1.0, 0.3333, 0.4366], ["N", 0.0, 0.5, 0.4228], ["N", 0.1667, 0.8333, 0.4228], ["N", 0.0, 0.0, 0.4228], ["N", 0.1667, 0.3333, 0.4228], ["N", 0.3333, 0.6667, 0.4228], ["N", 0.3333, 0.1667, 0.4228], ["N", 0.5, 0.5, 0.4228], ["N", 0.6667, 0.8333, 0.4228], ["N", 0.5, 0.0, 0.4228], ["N", 0.6667, 0.3333, 0.4228], ["N", 0.8333, 0.6667, 0.4228], ["N", 0.8333, 0.1667, 0.4228], ["Ga", 0.0, 0.5, 0.3807], ["Ga", 0.1667, 0.8333, 0.3807], ["Ga", 0.0, 0.0, 0.3807], ["Ga", 0.1667, 0.3333, 0.3807], ["Ga", 0.3333, 0.6667, 0.3807], ["Ga", 0.3333, 0.1667, 0.3807], ["Ga", 0.5, 0.5, 0.3807], ["Ga", 0.6667, 0.8333, 0.3807], ["Ga", 0.5, 0.0, 0.3807], ["Ga", 0.6667, 0.3333, 0.3807], ["Ga", 0.8333, 0.6667, 0.3807], ["Ga", 0.8333, 0.1667, 0.3807], ["N", 0.1667, 0.6667, 0.3669], ["N", 0.3333, 1.0, 0.3669], ["N", 0.1667, 0.1667, 0.3669], ["N", 0.3333, 0.5, 0.3669], ["N", 0.5, 0.8333, 0.3669], ["N", 0.5, 0.3333, 0.3669], ["N", 0.6667, 0.6667, 0.3669], ["N", 0.8333, 1.0, 0.3669], ["N", 0.6667, 0.1667, 0.3669], ["N", 0.8333, 0.5, 0.3669], ["N", 0.0, 0.8333, 0.3669], ["N", 1.0, 0.3333, 0.3669], ["H", 0.3333, 1.0, 0.3449], ["H", 0.1667, 0.1667, 0.3449], ["H", 0.3333, 0.5, 0.3449], ["H", 0.5, 0.8333, 0.3449], ["H", 0.6667, 0.6667, 0.3449], ["H", 0.6667, 0.1667, 0.3449], ["H", 0.8333, 0.5, 0.3449], ["H", 0.0, 0.8333, 0.3449], ["H", 1.0, 0.3333, 0.3449], ["Ga", 0.9949, 0.5001, 0.0027], ["Ga", 0.1694, 0.8367, 0.0005], ["Ga", 0.9967, 0.0006, 0.0003], ["Ga", 0.1672, 0.3343, 0.001], ["Ga", 0.3289, 0.665, 0.9994], ["Ga", 0.3316, 0.1656, 0.0025], ["Ga", 0.5013, 0.5021, 0.9998], ["Ga", 0.67, 0.8324, 0.9987], ["Ga", 0.5028, 0.0067, 0.9961], ["Ga", 0.6691, 0.3353, 0.9999], ["Ga", 0.8292, 0.6643, 0.9996], ["Ga", 0.832, 0.1641, 0.9992], ["N", 0.1664, 0.6686, 0.0148], ["N", 0.3379, 0.0004, 0.0139], ["N", 0.1635, 0.1659, 0.0151], ["N", 0.3334, 0.5018, 0.0139], ["N", 0.5006, 0.8359, 0.0101], ["N", 0.5005, 0.3342, 0.0132], ["N", 0.6653, 0.6683, 0.0146], ["N", 0.8311, 0.9996, 0.014], ["N", 0.667, 0.1659, 0.0133], ["N", 0.8295, 0.5006, 0.0154], ["N", 0.9998, 0.8343, 0.0125], ["N", 0.9977, 0.3314, 0.0132], ["Ga", 0.1672, 0.6673, 0.0562], ["Ga", 0.3348, 0.9996, 0.0558], ["Ga", 0.1658, 0.1664, 0.0564], ["Ga", 0.3338, 0.5006, 0.0558], ["Ga", 0.5005, 0.8344, 0.0543], ["Ga", 0.5009, 0.3342, 0.0556], ["Ga", 0.6666, 0.6671, 0.0559], ["Ga", 0.8328, 0.9999, 0.0558], ["Ga", 0.6663, 0.1661, 0.0553], ["Ga", 0.8322, 0.5002, 0.0565], ["Ga", 0.9997, 0.8332, 0.0553], ["Ga", 0.9993, 0.3324, 0.0557], ["N", 0.0, 0.5, 0.0697], ["N", 0.1667, 0.8333, 0.0697], ["N", 0.0, 0.0, 0.0697], ["N", 0.1667, 0.3333, 0.0697], ["N", 0.3333, 0.6667, 0.0697], ["N", 0.3333, 0.1667, 0.0697], ["N", 0.5, 0.5, 0.0697], ["N", 0.6667, 0.8333, 0.0697], ["N", 0.5, 0.0, 0.0697], ["N", 0.6667, 0.3333, 0.0697], ["N", 0.8333, 0.6667, 0.0697], ["N", 0.8333, 0.1667, 0.0697], ["Ga", 0.0, 0.5, 0.1119], ["Ga", 0.1667, 0.8333, 0.1119], ["Ga", 0.0, 0.0, 0.1119], ["Ga", 0.1667, 0.3333, 0.1119], ["Ga", 0.3333, 0.6667, 0.1119], ["Ga", 0.3333, 0.1667, 0.1119], ["Ga", 0.5, 0.5, 0.1119], ["Ga", 0.6667, 0.8333, 0.1119], ["Ga", 0.5, 0.0, 0.1119], ["Ga", 0.6667, 0.3333, 0.1119], ["Ga", 0.8333, 0.6667, 0.1119], ["Ga", 0.8333, 0.1667, 0.1119], ["N", 0.1667, 0.6667, 0.1257], ["N", 0.3333, 1.0, 0.1257], ["N", 0.1667, 0.1667, 0.1257], ["N", 0.3333, 0.5, 0.1257], ["N", 0.5, 0.8333, 0.1257], ["N", 0.5, 0.3333, 0.1257], ["N", 0.6667, 0.6667, 0.1257], ["N", 0.8333, 1.0, 0.1257], ["N", 0.6667, 0.1667, 0.1257], ["N", 0.8333, 0.5, 0.1257], ["N", 0.0, 0.8333, 0.1257], ["N", 1.0, 0.3333, 0.1257], ["Ga", 0.1667, 0.6667, 0.1679], ["Ga", 0.3333, 1.0, 0.1679], ["Ga", 0.1667, 0.1667, 0.1679], ["Ga", 0.3333, 0.5, 0.1679], ["Ga", 0.5, 0.8333, 0.1679], ["Ga", 0.5, 0.3333, 0.1679], ["Ga", 0.6667, 0.6667, 0.1679], ["Ga", 0.8333, 1.0, 0.1679], ["Ga", 0.6667, 0.1667, 0.1679], ["Ga", 0.8333, 0.5, 0.1679], ["Ga", 0.0, 0.8333, 0.1679], ["Ga", 1.0, 0.3333, 0.1679], ["N", 0.0, 0.5, 0.1817], ["N", 0.1667, 0.8333, 0.1817], ["N", 0.0, 0.0, 0.1817], ["N", 0.1667, 0.3333, 0.1817], ["N", 0.3333, 0.6667, 0.1817], ["N", 0.3333, 0.1667, 0.1817], ["N", 0.5, 0.5, 0.1817], ["N", 0.6667, 0.8333, 0.1817], ["N", 0.5, 0.0, 0.1817], ["N", 0.6667, 0.3333, 0.1817], ["N", 0.8333, 0.6667, 0.1817], ["N", 0.8333, 0.1667, 0.1817], ["Ga", 0.0, 0.5, 0.2238], ["Ga", 0.1667, 0.8333, 0.2238], ["Ga", 0.0, 0.0, 0.2238], ["Ga", 0.1667, 0.3333, 0.2238], ["Ga", 0.3333, 0.6667, 0.2238], ["Ga", 0.3333, 0.1667, 0.2238], ["Ga", 0.5, 0.5, 0.2238], ["Ga", 0.6667, 0.8333, 0.2238], ["Ga", 0.5, 0.0, 0.2238], ["Ga", 0.6667, 0.3333, 0.2238], ["Ga", 0.8333, 0.6667, 0.2238], ["Ga", 0.8333, 0.1667, 0.2238], ["N", 0.1667, 0.6667, 0.2376], ["N", 0.3333, 1.0, 0.2376], ["N", 0.1667, 0.1667, 0.2376], ["N", 0.3333, 0.5, 0.2376], ["N", 0.5, 0.8333, 0.2376], ["N", 0.5, 0.3333, 0.2376], ["N", 0.6667, 0.6667, 0.2376], ["N", 0.8333, 1.0, 0.2376], ["N", 0.6667, 0.1667, 0.2376], ["N", 0.8333, 0.5, 0.2376], ["N", 0.0, 0.8333, 0.2376], ["N", 1.0, 0.3333, 0.2376], ["H", 0.3333, 1.0, 0.2596], ["H", 0.1667, 0.1667, 0.2596], ["H", 0.3333, 0.5, 0.2596], ["H", 0.5, 0.8333, 0.2596], ["H", 0.6667, 0.6667, 0.2596], ["H", 0.6667, 0.1667, 0.2596], ["H", 0.8333, 0.5, 0.2596], ["H", 0.0, 0.8333, 0.2596], ["H", 1.0, 0.3333, 0.2596], ["Y", 0.8665, 0.9822, 0.6712], ["O", 0.6754, 0.9587, 0.9105], ["Al", 0.5041, 0.8159, 0.9002], ["O", 0.6234, 0.712, 0.7484], ["Y", 0.6381, 0.0224, 0.7291], ["Al", 0.1701, 0.7081, 0.656], ["O", 0.9726, 0.3306, 0.7457], ["O", 0.2522, 0.2685, 0.6926], ["O", 0.0638, 0.6362, 0.9154], ["O", 0.1525, 0.3465, 0.6441], ["O", 0.3037, 0.9928, 0.8368], ["O", 0.4828, 0.4791, 0.8002], ["O", 0.9369, 0.5622, 0.8052], ["Al", 0.3489, 0.9768, 0.7133], ["O", 0.727, 0.6893, 0.6934], ["O", 0.0144, 0.8106, 0.8184], ["Al", 0.7421, 0.6434, 0.8761], ["O", 0.4791, 0.0882, 0.739], ["O", 0.4795, 0.8833, 0.7642], ["Al", 0.0751, 0.4993, 0.7304], ["O", 0.4752, 0.1687, 0.7904], ["Al", 0.787, 0.9757, 0.8814], ["O", 0.7738, 0.8194, 0.8666], ["Al", 0.6906, 0.162, 0.659], ["O", 0.8225, 0.0155, 0.7426], ["Al", 0.0337, 0.7098, 0.7819], ["O", 0.1694, 0.8583, 0.6434], ["O", 0.5685, 0.3835, 0.688], ["Y", 0.8319, 0.5069, 0.9314], ["O", 0.3503, 0.8396, 0.9], ["O", 0.8052, 0.1316, 0.9585], ["O", 0.7126, 0.8348, 0.9591], ["Y", 0.3263, 0.5003, 0.933], ["O", 0.2838, 0.6382, 0.96], ["O", 0.6641, 0.9018, 0.6953], ["O", 0.2907, 0.1334, 0.9642], ["O", 0.8516, 0.5823, 0.8648], ["O", 0.5292, 0.2884, 0.8451], ["O", 0.1724, 0.32, 0.7937], ["O", 0.4876, 0.4621, 0.6469], ["O", 0.9759, 0.1864, 0.695], ["O", 0.7053, 0.134, 0.776], ["O", 0.4167, 0.8722, 0.6997], ["Al", 0.5499, 0.6458, 0.7818], ["Al", 0.2118, 0.4303, 0.8612], ["O", 0.9924, 0.0333, 0.9604], ["O", 0.7633, 0.2826, 0.91], ["Al", 0.3954, 0.2868, 0.6713], ["O", 0.7868, 0.5974, 0.6439], ["O", 0.333, 0.7201, 0.646], ["Al", 0.8267, 0.9961, 0.9406], ["O", 0.7118, 0.604, 0.9117], ["Y", 0.8625, 0.9106, 0.778], ["Al", 0.1429, 0.6597, 0.9492], ["Al", 0.6123, 0.7299, 0.7113], ["O", 0.5176, 0.6827, 0.9176], ["Al", 0.748, 0.1091, 0.8176], ["Y", 0.3198, 0.0103, 0.9315], ["O", 0.9283, 0.0229, 0.9057], ["Al", 0.5143, 0.8344, 0.6669], ["O", 0.3131, 0.1656, 0.6421], ["Al", 0.1646, 0.7657, 0.8911], ["O", 0.2156, 0.7619, 0.7906], ["O", 0.1323, 0.7045, 0.8559], ["O", 0.3829, 0.6273, 0.7865], ["O", 0.8918, 0.0816, 0.808], ["Al", 0.0617, 0.1793, 0.8248], ["Al", 0.6908, 0.1855, 0.9425], ["Y", 0.838, 0.3733, 0.7781], ["Al", 0.1701, 0.0097, 0.6602], ["O", 0.1525, 0.4766, 0.6979], ["O", 0.9975, 0.5848, 0.7492], ["Al", 0.6242, 0.7458, 0.8436], ["O", 0.6664, 0.3597, 0.7456], ["O", 0.7693, 0.0843, 0.8567], ["Al", 0.1352, 0.3263, 0.6805], ["Al", 0.2973, 0.6671, 0.7022], ["O", 0.4522, 0.6653, 0.692], ["Al", 0.4688, 0.1328, 0.8281], ["O", 0.5389, 0.0051, 0.6469], ["O", 0.2093, 0.4715, 0.8959], ["O", 0.5937, 0.5767, 0.8531], ["O", 0.1347, 0.0806, 0.8004], ["O", 0.5065, 0.5244, 0.9608], ["Y", 0.8634, 0.3084, 0.8668], ["Al", 0.6925, 0.3562, 0.7078], ["Y", 0.9919, 0.7501, 0.7175], ["O", 0.2155, 0.1622, 0.914], ["Al", 0.4918, 0.2384, 0.7556], ["O", 0.5443, 0.0185, 0.82], ["O", 0.9472, 0.7838, 0.7616], ["Al", 0.8546, 0.4908, 0.6571], ["O", 0.327, 0.0929, 0.6899], ["O", 0.1954, 0.9353, 0.7317], ["O", 0.9912, 0.5257, 0.9643], ["O", 0.5174, 0.0493, 0.955], ["O", 0.7263, 0.3249, 0.6424], ["O", 0.0836, 0.0634, 0.8534], ["Al", 0.5236, 0.0402, 0.7812], ["Al", 0.974, 0.6562, 0.8376], ["Al", 0.9648, 0.1758, 0.7327], ["O", 0.1527, 0.7069, 0.693], ["O", 0.3397, 0.2383, 0.7483], ["O", 0.6655, 0.7743, 0.8066], ["O", 0.2517, 0.6319, 0.7388], ["O", 0.8501, 0.4971, 0.6944], ["O", 0.0202, 0.556, 0.6417], ["Al", 0.0887, 0.038, 0.8913], ["O", 0.0539, 0.9663, 0.692], ["Al", 0.3244, 0.7285, 0.769], ["O", 0.0881, 0.1296, 0.7436], ["Al", 0.6519, 0.6624, 0.9419], ["Y", 0.335, 0.7907, 0.8352], ["Al", 0.1974, 0.1022, 0.717], ["Al", 0.1619, 0.165, 0.9492], ["Al", 0.3099, 0.473, 0.8093], ["O", 0.14, 0.9098, 0.8967], ["O", 0.5163, 0.7975, 0.861], ["O", 0.794, 0.6421, 0.9614], ["O", 0.2647, 0.5642, 0.835], ["Al", 0.2045, 0.2056, 0.7726], ["O", 0.6447, 0.8191, 0.6443], ["O", 0.6964, 0.3292, 0.9611], ["Al", 0.4894, 0.4146, 0.8365], ["O", 0.1937, 0.8328, 0.9605], ["O", 0.0459, 0.295, 0.8501], ["O", 0.183, 0.3225, 0.9616], ["Al", 0.6417, 0.5533, 0.6684], ["O", 0.7981, 0.287, 0.8227], ["O", 0.0228, 0.9987, 0.6402], ["O", 0.8229, 0.1353, 0.6447], ["O", 0.6869, 0.1984, 0.6959], ["Al", 0.1424, 0.9783, 0.8288], ["O", 0.3145, 0.3691, 0.8427]]}, "definitions": "The barrier for holes is the channel's valence edge less the insulator's, and that for electrons is the insulator's conduction edge less the channel's. By our own rule, the glass's valence edge passes over one filled level for every 20 anions, which in oxides usually puts it 0.2 to 0.7 eV under the highest, and with nitrogen can put it further. Its conduction edge passes over up to as many empty levels that are spread over fewer than ten atoms.", "run_times": ["r²SCAN and HSE06 on the channel's crystal (4 atoms): 11 s on 16 vCPUs (Intel Xeon).", "melt, quench and vibrations of the glass with PET-MAD, 6 runs (115 atoms): 1,023 to 2,769 s each on 4 vCPUs (AMD EPYC, Intel Xeon).", "r²SCAN relaxation of the glass in the DFT code, 6 runs (115 atoms): 111 to 410 s each on 16 vCPUs (AMD EPYC, Intel Xeon).", "levels of the glass in the DFT code, once with HSE06 and twice with dielectric-dependent PBE0, 6 runs (115 atoms): 162 to 197 s each on 16 vCPUs (AMD EPYC).", "melt and quench of the insulator on the channel with PET-MAD, 10 runs (302 atoms): 783 to 1,766 s each on 16 vCPUs (AMD EPYC, Intel Xeon).", "r²SCAN relaxation of the stack in the DFT code, 10 runs (392 atoms): 323 to 1,390 s each on 16 vCPUs (AMD EPYC, Intel Xeon)."]}